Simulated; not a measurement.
{"material": "amorphous Ca₀.₆Al₀.₄O₁.₂ on 4H-SiC", "family": "amorphous insulators on GaN and silicon carbide", "design": {"channel": "4H-SiC", "host": "Ca", "guest": "Al", "share": 0.4, "nitrogen": 0}, "what": "one periodic stack of amorphous Ca₀.₆Al₀.₄O₁.₂ and 4H-SiC(0001), with two interfaces", "formula": "Al20Ca30C120H24O72Si120", "method": "Quenched from the melt with the learned potential PET-MAD, and partly relaxed in r²SCAN with the channel's inner planes held. The barriers use this stack's line-up, HSE06 edges for the channel, and dielectric-dependent PBE0 edges for the vibrating glass. The channel is two mirrored halves, whose backs are capped with hydrogen and face each other across a gap.", "check_against_measurements": {"summary": "Barriers for holes were compared with 18 photoemission values from three groups, mostly of simple oxides on GaN. A change of insulator within one group's values was 0.63 eV off, against 1.03 eV for predicting no change, but among the metal oxides alone it was hardly better than predicting no change. Barriers for electrons failed the same check (1.6 eV off, no better than no change), and oxynitrides, the interface's own dipole and the other properties are unchecked.", "properties": {"barrier for holes": {"bar": "missed, with an error in a change of 0.63 eV, where 0.5 was allowed and predicting no change gives 1.03", "least_change_taken_as_resolved": "0.65 eV"}}, "failed": {"barrier for electrons": "an error in a change of 1.63 eV, against a bar of 0.50 and 1.60 for predicting no change"}}, "known_limit": "Against 12 measured cases on GaN and SiC, ten of this method's conduction edges were within about 0.8 eV, as often high as low. MgO's was about 3 eV too low, and that of an oxide of Al and Ti 1.5 eV too high. So a change in the barrier for electrons between insulators was no better than predicting none.", "caveats": ["By our own rule, a cell is partly crystallised if its cations' strongest Bragg peak is over half a perfect crystal's. Glassy ones have 0.15 to 0.4 of it, and some lie between.", "The hybrid's gaps of these glasses can miss those of real films by about 2 eV either way. Silica's is 9.9 eV against a measured 8.9 (Afanas'ev and Stesmans, 2000), and MgO's barriers on GaN are 2.3 eV for holes and 0.1 for electrons, against a measured 1.2 and 2.8 (Supardan and colleagues, 2019)."], "quench_ps": 13.8, "partly_crystallised": false, "strongest_bragg_peak_of_the_cations": 0.3, "barriers_ev": {"electrons": 0.346, "holes": 2.512}, "r2scan_gap_at_one_k_point_ev": 2.606, "largest_force_left_ev_angstrom": 0.048, "structure_from_learned_potential": {"lattice_angstrom": [[9.228, 5.328, 0.0], [-9.228, 5.328, 0.0], [0.0, 0.0, 47.579]], "sites_fractional": [["Si", 0.999, 0.5, 0.5773], ["Si", 0.1706, 0.8325, 0.577], ["Si", 0.0026, 0.0, 0.5791], ["Si", 0.1696, 0.335, 0.5771], ["Si", 0.3339, 0.6673, 0.5772], ["Si", 0.3303, 0.1668, 0.574], ["Si", 0.498, 0.4976, 0.575], ["Si", 0.6678, 0.8327, 0.5747], ["Si", 0.5017, 0.003, 0.5736], ["Si", 0.6666, 0.3347, 0.5731], ["Si", 0.8316, 0.6655, 0.576], ["Si", 0.8343, 0.17, 0.5785], ["C", 0.1674, 0.666, 0.5633], ["C", 0.3324, 0.9998, 0.5621], ["C", 0.1637, 0.1655, 0.5632], ["C", 0.3342, 0.5021, 0.563], ["C", 0.5005, 0.834, 0.5629], ["C", 0.498, 0.333, 0.5613], ["C", 0.6662, 0.6654, 0.5621], ["C", 0.8362, 0.0019, 0.5645], ["C", 0.6696, 0.1682, 0.5618], ["C", 0.8343, 0.5019, 0.5626], ["C", 0.0018, 0.8332, 0.5646], ["C", 0.0009, 0.3339, 0.564], ["Si", 0.1666, 0.6662, 0.5235], ["Si", 0.3326, 0.9996, 0.5227], ["Si", 0.1652, 0.1661, 0.5233], ["Si", 0.333, 0.5005, 0.5233], ["Si", 0.4997, 0.833, 0.523], ["Si", 0.4993, 0.3334, 0.5223], ["Si", 0.6666, 0.6663, 0.5227], ["Si", 0.8347, 0.0011, 0.5239], ["Si", 0.6678, 0.1669, 0.5226], ["Si", 0.834, 0.5007, 0.5229], ["Si", 0.0004, 0.8336, 0.5239], ["Si", 0.0, 0.3333, 0.5239], ["C", 0.1667, 0.5, 0.5099], ["C", 0.3333, 0.8333, 0.5099], ["C", 0.1667, 1.0, 0.5099], ["C", 0.3333, 0.3333, 0.5099], ["C", 0.5, 0.6667, 0.5099], ["C", 0.5, 0.1667, 0.5099], ["C", 0.6667, 0.5, 0.5099], ["C", 0.8333, 0.8333, 0.5099], ["C", 0.6667, 1.0, 0.5099], ["C", 0.8333, 0.3333, 0.5099], ["C", 0.0, 0.6667, 0.5099], ["C", 0.0, 0.1667, 0.5099], ["Si", 0.1667, 0.5, 0.4701], ["Si", 0.3333, 0.8333, 0.4701], ["Si", 0.1667, 1.0, 0.4701], ["Si", 0.3333, 0.3333, 0.4701], ["Si", 0.5, 0.6667, 0.4701], ["Si", 0.5, 0.1667, 0.4701], ["Si", 0.6667, 0.5, 0.4701], ["Si", 0.8333, 0.8333, 0.4701], ["Si", 0.6667, 1.0, 0.4701], ["Si", 0.8333, 0.3333, 0.4701], ["Si", 0.0, 0.6667, 0.4701], ["Si", 0.0, 0.1667, 0.4701], ["C", 0.1667, 0.6667, 0.4569], ["C", 0.3333, 0.0, 0.4569], ["C", 0.1667, 0.1667, 0.4569], ["C", 0.3333, 0.5, 0.4569], ["C", 0.5, 0.8333, 0.4569], ["C", 0.5, 0.3333, 0.4569], ["C", 0.6667, 0.6667, 0.4569], ["C", 0.8333, 0.0, 0.4569], ["C", 0.6667, 0.1667, 0.4569], ["C", 0.8333, 0.5, 0.4569], ["C", 0.0, 0.8333, 0.4569], ["C", 0.0, 0.3333, 0.4569], ["Si", 0.1667, 0.6667, 0.4172], ["Si", 0.3333, 0.0, 0.4172], ["Si", 0.1667, 0.1667, 0.4172], ["Si", 0.3333, 0.5, 0.4172], ["Si", 0.5, 0.8333, 0.4172], ["Si", 0.5, 0.3333, 0.4172], ["Si", 0.6667, 0.6667, 0.4172], ["Si", 0.8333, 0.0, 0.4172], ["Si", 0.6667, 0.1667, 0.4172], ["Si", 0.8333, 0.5, 0.4172], ["Si", 0.0, 0.8333, 0.4172], ["Si", 0.0, 0.3333, 0.4172], ["C", 1.0, 0.5, 0.4041], ["C", 0.1667, 0.8333, 0.4041], ["C", 0.0, 0.0, 0.4041], ["C", 0.1667, 0.3333, 0.4041], ["C", 0.3333, 0.6667, 0.4041], ["C", 0.3333, 0.1667, 0.4041], ["C", 0.5, 0.5, 0.4041], ["C", 0.6667, 0.8333, 0.4041], ["C", 0.5, 1.0, 0.4041], ["C", 0.6667, 0.3333, 0.4041], ["C", 0.8333, 0.6667, 0.4041], ["C", 0.8333, 0.1667, 0.4041], ["Si", 1.0, 0.5, 0.3643], ["Si", 0.1667, 0.8333, 0.3643], ["Si", 0.0, 0.0, 0.3643], ["Si", 0.1667, 0.3333, 0.3643], ["Si", 0.3333, 0.6667, 0.3643], ["Si", 0.3333, 0.1667, 0.3643], ["Si", 0.5, 0.5, 0.3643], ["Si", 0.6667, 0.8333, 0.3643], ["Si", 0.5, 1.0, 0.3643], ["Si", 0.6667, 0.3333, 0.3643], ["Si", 0.8333, 0.6667, 0.3643], ["Si", 0.8333, 0.1667, 0.3643], ["C", 0.1667, 0.6667, 0.351], ["C", 0.3333, 0.0, 0.351], ["C", 0.1667, 0.1667, 0.351], ["C", 0.3333, 0.5, 0.351], ["C", 0.5, 0.8333, 0.351], ["C", 0.5, 0.3333, 0.351], ["C", 0.6667, 0.6667, 0.351], ["C", 0.8333, 0.0, 0.351], ["C", 0.6667, 0.1667, 0.351], ["C", 0.8333, 0.5, 0.351], ["C", 0.0, 0.8333, 0.351], ["C", 0.0, 0.3333, 0.351], ["H", 0.1667, 0.6667, 0.3285], ["H", 0.3333, 0.0, 0.3285], ["H", 0.1667, 0.1667, 0.3285], ["H", 0.3333, 0.5, 0.3285], ["H", 0.5, 0.8333, 0.3285], ["H", 0.5, 0.3333, 0.3285], ["H", 0.6667, 0.6667, 0.3285], ["H", 0.8333, 0.0, 0.3285], ["H", 0.6667, 0.1667, 0.3285], ["H", 0.8333, 0.5, 0.3285], ["H", 0.0, 0.8333, 0.3285], ["H", 0.0, 0.3333, 0.3285], ["Si", 0.0, 0.5064, 0.0016], ["Si", 0.1691, 0.8421, 0.0016], ["Si", 0.0016, 0.0082, 0.0007], ["Si", 0.1684, 0.3385, 0.0001], ["Si", 0.3313, 0.6693, 0.0001], ["Si", 0.3359, 0.17, 0.0], ["Si", 0.4965, 0.4966, 0.9985], ["Si", 0.6635, 0.841, 0.9995], ["Si", 0.498, 0.0019, 1.0], ["Si", 0.6657, 0.339, 0.9979], ["Si", 0.8434, 0.6777, 0.9987], ["Si", 0.8372, 0.1754, 0.999], ["C", 0.1672, 0.6724, 0.0136], ["C", 0.3358, 0.0055, 0.0141], ["C", 0.17, 0.1728, 0.013], ["C", 0.3349, 0.504, 0.0128], ["C", 0.4975, 0.8357, 0.0137], ["C", 0.5006, 0.3359, 0.0133], ["C", 0.6675, 0.6703, 0.0103], ["C", 0.8326, 0.006, 0.0127], ["C", 0.6677, 0.1712, 0.0114], ["C", 0.8321, 0.5052, 0.0124], ["C", 0.0023, 0.841, 0.0141], ["C", 0.0015, 0.3383, 0.0137], ["Si", 0.167, 0.6677, 0.0532], ["Si", 0.334, 0.0011, 0.0533], ["Si", 0.1676, 0.1679, 0.0528], ["Si", 0.3339, 0.5006, 0.0527], ["Si", 0.4995, 0.8336, 0.0531], ["Si", 0.5002, 0.3338, 0.0527], ["Si", 0.6668, 0.667, 0.0518], ["Si", 0.8329, 0.0011, 0.0527], ["Si", 0.6669, 0.1676, 0.0522], ["Si", 0.8325, 0.5008, 0.0525], ["Si", 0.0, 0.8343, 0.0533], ["Si", 0.0, 0.3337, 0.0531], ["C", 0.1667, 0.5, 0.066], ["C", 0.3333, 0.8333, 0.066], ["C", 0.1667, 1.0, 0.066], ["C", 0.3333, 0.3333, 0.066], ["C", 0.5, 0.6667, 0.066], ["C", 0.5, 0.1667, 0.066], ["C", 0.6667, 0.5, 0.066], ["C", 0.8333, 0.8333, 0.066], ["C", 0.6667, 1.0, 0.066], ["C", 0.8333, 0.3333, 0.066], ["C", 0.0, 0.6667, 0.066], ["C", 0.0, 0.1667, 0.066], ["Si", 0.1667, 0.5, 0.1058], ["Si", 0.3333, 0.8333, 0.1058], ["Si", 0.1667, 1.0, 0.1058], ["Si", 0.3333, 0.3333, 0.1058], ["Si", 0.5, 0.6667, 0.1058], ["Si", 0.5, 0.1667, 0.1058], ["Si", 0.6667, 0.5, 0.1058], ["Si", 0.8333, 0.8333, 0.1058], ["Si", 0.6667, 1.0, 0.1058], ["Si", 0.8333, 0.3333, 0.1058], ["Si", 0.0, 0.6667, 0.1058], ["Si", 0.0, 0.1667, 0.1058], ["C", 0.1667, 0.6667, 0.1191], ["C", 0.3333, 0.0, 0.1191], ["C", 0.1667, 0.1667, 0.1191], ["C", 0.3333, 0.5, 0.1191], ["C", 0.5, 0.8333, 0.1191], ["C", 0.5, 0.3333, 0.1191], ["C", 0.6667, 0.6667, 0.1191], ["C", 0.8333, 0.0, 0.1191], ["C", 0.6667, 0.1667, 0.1191], ["C", 0.8333, 0.5, 0.1191], ["C", 0.0, 0.8333, 0.1191], ["C", 0.0, 0.3333, 0.1191], ["Si", 0.1667, 0.6667, 0.1588], ["Si", 0.3333, 0.0, 0.1588], ["Si", 0.1667, 0.1667, 0.1588], ["Si", 0.3333, 0.5, 0.1588], ["Si", 0.5, 0.8333, 0.1588], ["Si", 0.5, 0.3333, 0.1588], ["Si", 0.6667, 0.6667, 0.1588], ["Si", 0.8333, 0.0, 0.1588], ["Si", 0.6667, 0.1667, 0.1588], ["Si", 0.8333, 0.5, 0.1588], ["Si", 0.0, 0.8333, 0.1588], ["Si", 0.0, 0.3333, 0.1588], ["C", 1.0, 0.5, 0.1719], ["C", 0.1667, 0.8333, 0.1719], ["C", 0.0, 0.0, 0.1719], ["C", 0.1667, 0.3333, 0.1719], ["C", 0.3333, 0.6667, 0.1719], ["C", 0.3333, 0.1667, 0.1719], ["C", 0.5, 0.5, 0.1719], ["C", 0.6667, 0.8333, 0.1719], ["C", 0.5, 1.0, 0.1719], ["C", 0.6667, 0.3333, 0.1719], ["C", 0.8333, 0.6667, 0.1719], ["C", 0.8333, 0.1667, 0.1719], ["Si", 1.0, 0.5, 0.2117], ["Si", 0.1667, 0.8333, 0.2117], ["Si", 0.0, 0.0, 0.2117], ["Si", 0.1667, 0.3333, 0.2117], ["Si", 0.3333, 0.6667, 0.2117], ["Si", 0.3333, 0.1667, 0.2117], ["Si", 0.5, 0.5, 0.2117], ["Si", 0.6667, 0.8333, 0.2117], ["Si", 0.5, 1.0, 0.2117], ["Si", 0.6667, 0.3333, 0.2117], ["Si", 0.8333, 0.6667, 0.2117], ["Si", 0.8333, 0.1667, 0.2117], ["C", 0.1667, 0.6667, 0.2249], ["C", 0.3333, 0.0, 0.2249], ["C", 0.1667, 0.1667, 0.2249], ["C", 0.3333, 0.5, 0.2249], ["C", 0.5, 0.8333, 0.2249], ["C", 0.5, 0.3333, 0.2249], ["C", 0.6667, 0.6667, 0.2249], ["C", 0.8333, 0.0, 0.2249], ["C", 0.6667, 0.1667, 0.2249], ["C", 0.8333, 0.5, 0.2249], ["C", 0.0, 0.8333, 0.2249], ["C", 0.0, 0.3333, 0.2249], ["H", 0.1667, 0.6667, 0.2474], ["H", 0.3333, 0.0, 0.2474], ["H", 0.1667, 0.1667, 0.2474], ["H", 0.3333, 0.5, 0.2474], ["H", 0.5, 0.8333, 0.2474], ["H", 0.5, 0.3333, 0.2474], ["H", 0.6667, 0.6667, 0.2474], ["H", 0.8333, 0.0, 0.2474], ["H", 0.6667, 0.1667, 0.2474], ["H", 0.8333, 0.5, 0.2474], ["H", 0.0, 0.8333, 0.2474], ["H", 0.0, 0.3333, 0.2474], ["O", 0.828, 0.2485, 0.7783], ["Ca", 0.203, 0.0706, 0.7835], ["Al", 0.8011, 0.1274, 0.8598], ["Al", 0.724, 0.8013, 0.6839], ["O", 0.0021, 0.015, 0.9667], ["O", 0.9224, 0.3481, 0.6767], ["O", 0.8189, 0.3035, 0.8581], ["O", 0.0686, 0.7173, 0.879], ["Ca", 0.4254, 0.5785, 0.7201], ["Al", 0.0336, 0.0589, 0.8312], ["O", 0.9002, 0.9195, 0.6702], ["O", 0.5325, 0.3802, 0.8547], ["O", 0.976, 0.1465, 0.8551], ["O", 0.6209, 0.6596, 0.6596], ["Ca", 0.6367, 0.4802, 0.6899], ["Ca", 0.02, 0.4901, 0.8772], ["O", 0.003, 0.5051, 0.9673], ["O", 0.9846, 0.6766, 0.7381], ["Ca", 0.7482, 0.6531, 0.8246], ["O", 0.1803, 0.8397, 0.7843], ["Al", 0.3285, 0.003, 0.9424], ["O", 0.1197, 0.5494, 0.7731], ["Al", 0.4214, 0.2356, 0.8327], ["O", 0.705, 0.0449, 0.8906], ["O", 0.4776, 0.9834, 0.9654], ["O", 0.823, 0.1709, 0.6127], ["Ca", 0.3426, 0.9102, 0.7472], ["O", 0.6545, 0.927, 0.6845], ["O", 0.4725, 0.1093, 0.8438], ["O", 0.989, 0.5003, 0.6112], ["O", 0.6137, 0.3918, 0.7368], ["O", 0.4643, 0.292, 0.7971], ["O", 0.5051, 0.2083, 0.6557], ["Ca", 0.3392, 0.3255, 0.6426], ["O", 0.8444, 0.5694, 0.6711], ["Ca", 0.0114, 0.5664, 0.6986], ["O", 0.1887, 0.3401, 0.6107], ["Ca", 0.6173, 0.2338, 0.7691], ["Al", 0.0515, 0.042, 0.6493], ["O", 0.1515, 0.9359, 0.921], ["Al", 0.4668, 0.8232, 0.9457], ["O", 0.0113, 0.1003, 0.7964], ["Ca", 0.9941, 0.7452, 0.644], ["O", 0.6629, 0.816, 0.6094], ["Ca", 0.2939, 0.9352, 0.8836], ["O", 0.4428, 0.0278, 0.7042], ["Al", 0.4754, 0.8882, 0.6928], ["O", 0.5139, 0.995, 0.7866], ["Al", 0.0456, 0.6642, 0.7712], ["O", 0.3375, 0.6775, 0.6118], ["O", 0.6836, 0.0118, 0.8324], ["O", 0.3289, 0.6721, 0.9653], ["Al", 0.5317, 0.5007, 0.8798], ["O", 0.3758, 0.8254, 0.841], ["O", 0.6448, 0.8533, 0.9654], ["Al", 0.0155, 0.3624, 0.9518], ["Al", 0.0067, 0.8841, 0.9456], ["Al", 0.4968, 0.1723, 0.62], ["O", 0.5594, 0.4411, 0.9134], ["Al", 0.5074, 0.986, 0.8243], ["O", 0.3417, 0.1715, 0.6087], ["Ca", 0.7608, 0.6267, 0.7517], ["O", 0.1502, 0.6556, 0.6592], ["O", 0.8116, 0.6618, 0.6109], ["O", 0.516, 0.7324, 0.9206], ["O", 0.3516, 0.8585, 0.9223], ["O", 0.6534, 0.3428, 0.9638], ["Al", 0.4248, 0.3095, 0.7337], ["Ca", 0.6716, 0.6628, 0.9387], ["Ca", 0.8051, 0.3871, 0.6427], ["O", 0.0805, 0.4406, 0.9189], ["O", 0.3138, 0.4488, 0.8084], ["Ca", 0.9111, 0.4063, 0.8126], ["O", 0.3881, 0.3498, 0.6992], ["Ca", 0.0954, 0.4193, 0.6431], ["O", 0.6766, 0.6735, 0.8698], ["O", 0.6496, 0.3241, 0.6073], ["O", 0.5014, 0.0183, 0.6083], ["Ca", 0.3262, 0.4957, 0.9286], ["O", 0.3821, 0.7559, 0.7175], ["O", 0.0199, 0.1716, 0.7302], ["O", 0.5064, 0.501, 0.6099], ["O", 0.4486, 0.1526, 0.9189], ["O", 0.1613, 0.3471, 0.9656], ["O", 0.0118, 0.9949, 0.6137], ["Ca", 0.6536, 0.9795, 0.6359], ["Ca", 0.1239, 0.6824, 0.9336], ["Ca", 0.2985, 0.6455, 0.8055], ["O", 0.8661, 0.8583, 0.922], ["Ca", 0.2071, 0.3692, 0.8482], ["O", 0.2293, 0.1483, 0.8352], ["Al", 0.6528, 0.6587, 0.6241], ["O", 0.6097, 0.6151, 0.7876], ["O", 0.1858, 0.8314, 0.6116], ["Ca", 0.6139, 0.247, 0.8835], ["Ca", 0.5386, 0.7948, 0.8758], ["O", 0.349, 0.1649, 0.9652], ["O", 0.363, 0.4086, 0.7541], ["Ca", 0.9249, 0.8164, 0.8818], ["O", 0.9664, 0.8724, 0.8357], ["Al", 0.5021, 0.3103, 0.9427], ["Al", 0.4465, 0.4491, 0.7878], ["Ca", 0.0802, 0.315, 0.7669], ["Ca", 0.8945, 0.1507, 0.6932], ["O", 0.6736, 0.6954, 0.7146], ["Al", 0.3739, 0.0441, 0.6717], ["O", 0.1075, 0.2116, 0.6637], ["O", 0.4823, 0.47, 0.964], ["Ca", 0.7693, 0.03, 0.7874], ["O", 0.4103, 0.9017, 0.6576], ["O", 0.1724, 0.8603, 0.9672], ["O", 0.319, 0.1259, 0.7428], ["O", 0.9025, 0.6053, 0.7976], ["O", 0.1172, 0.5269, 0.836], ["O", 0.1965, 0.0107, 0.6644], ["Al", 0.2753, 0.7652, 0.6342], ["O", 0.8763, 0.706, 0.9645], ["Ca", 0.7989, 0.0161, 0.9316], ["Ca", 0.1098, 0.758, 0.8307], ["Ca", 0.1635, 0.1254, 0.7065], ["O", 0.8604, 0.1994, 0.964], ["O", 0.3685, 0.5021, 0.8805]]}, "structure_after_r2scan": {"lattice_angstrom": [[9.228, 5.328, 0.0], [-9.228, 5.328, 0.0], [0.0, 0.0, 47.579]], "sites_fractional": [["Si", 0.9962, 0.497, 0.5774], ["Si", 0.1696, 0.828, 0.5774], ["Si", 0.0019, 0.9964, 0.579], ["Si", 0.169, 0.3323, 0.5764], ["Si", 0.3328, 0.6632, 0.5765], ["Si", 0.3289, 0.164, 0.5741], ["Si", 0.4963, 0.4948, 0.5744], ["Si", 0.6662, 0.8293, 0.5751], ["Si", 0.5007, 0.9996, 0.5738], ["Si", 0.6636, 0.3313, 0.5735], ["Si", 0.8299, 0.6626, 0.5759], ["Si", 0.8333, 0.1674, 0.5785], ["C", 0.1655, 0.6624, 0.5633], ["C", 0.3313, 0.9968, 0.5625], ["C", 0.1627, 0.1626, 0.563], ["C", 0.333, 0.499, 0.5624], ["C", 0.5, 0.8316, 0.5629], ["C", 0.4964, 0.3301, 0.5613], ["C", 0.6651, 0.6634, 0.562], ["C", 0.8349, 0.999, 0.5649], ["C", 0.6684, 0.1658, 0.5621], ["C", 0.8316, 0.4984, 0.5627], ["C", 0.0011, 0.8301, 0.5647], ["C", 0.9999, 0.3317, 0.5641], ["Si", 0.1661, 0.6655, 0.5236], ["Si", 0.3323, 0.999, 0.5229], ["Si", 0.1652, 0.1655, 0.5233], ["Si", 0.3329, 0.5, 0.523], ["Si", 0.4999, 0.8328, 0.523], ["Si", 0.4991, 0.3329, 0.5223], ["Si", 0.6664, 0.6661, 0.5227], ["Si", 0.8343, 0.0005, 0.5241], ["Si", 0.6678, 0.1666, 0.5228], ["Si", 0.8335, 0.5, 0.523], ["Si", 0.0005, 0.8329, 0.524], ["Si", 0.9998, 0.333, 0.5239], ["C", 0.1667, 0.5, 0.5099], ["C", 0.3333, 0.8333, 0.5099], ["C", 0.1667, 1.0, 0.5099], ["C", 0.3333, 0.3333, 0.5099], ["C", 0.5, 0.6667, 0.5099], ["C", 0.5, 0.1667, 0.5099], ["C", 0.6667, 0.5, 0.5099], ["C", 0.8333, 0.8333, 0.5099], ["C", 0.6667, 1.0, 0.5099], ["C", 0.8333, 0.3333, 0.5099], ["C", 0.0, 0.6667, 0.5099], ["C", 0.0, 0.1667, 0.5099], ["Si", 0.1667, 0.5, 0.4701], ["Si", 0.3333, 0.8333, 0.4701], ["Si", 0.1667, 1.0, 0.4701], ["Si", 0.3333, 0.3333, 0.4701], ["Si", 0.5, 0.6667, 0.4701], ["Si", 0.5, 0.1667, 0.4701], ["Si", 0.6667, 0.5, 0.4701], ["Si", 0.8333, 0.8333, 0.4701], ["Si", 0.6667, 1.0, 0.4701], ["Si", 0.8333, 0.3333, 0.4701], ["Si", 0.0, 0.6667, 0.4701], ["Si", 0.0, 0.1667, 0.4701], ["C", 0.1667, 0.6667, 0.4569], ["C", 0.3333, 0.0, 0.4569], ["C", 0.1667, 0.1667, 0.4569], ["C", 0.3333, 0.5, 0.4569], ["C", 0.5, 0.8333, 0.4569], ["C", 0.5, 0.3333, 0.4569], ["C", 0.6667, 0.6667, 0.4569], ["C", 0.8333, 0.0, 0.4569], ["C", 0.6667, 0.1667, 0.4569], ["C", 0.8333, 0.5, 0.4569], ["C", 0.0, 0.8333, 0.4569], ["C", 0.0, 0.3333, 0.4569], ["Si", 0.1667, 0.6667, 0.4172], ["Si", 0.3333, 0.0, 0.4172], ["Si", 0.1667, 0.1667, 0.4172], ["Si", 0.3333, 0.5, 0.4172], ["Si", 0.5, 0.8333, 0.4172], ["Si", 0.5, 0.3333, 0.4172], ["Si", 0.6667, 0.6667, 0.4172], ["Si", 0.8333, 0.0, 0.4172], ["Si", 0.6667, 0.1667, 0.4172], ["Si", 0.8333, 0.5, 0.4172], ["Si", 0.0, 0.8333, 0.4172], ["Si", 0.0, 0.3333, 0.4172], ["C", 1.0, 0.5, 0.4041], ["C", 0.1667, 0.8333, 0.4041], ["C", 0.0, 0.0, 0.4041], ["C", 0.1667, 0.3333, 0.4041], ["C", 0.3333, 0.6667, 0.4041], ["C", 0.3333, 0.1667, 0.4041], ["C", 0.5, 0.5, 0.4041], ["C", 0.6667, 0.8333, 0.4041], ["C", 0.5, 1.0, 0.4041], ["C", 0.6667, 0.3333, 0.4041], ["C", 0.8333, 0.6667, 0.4041], ["C", 0.8333, 0.1667, 0.4041], ["Si", 1.0, 0.5, 0.3643], ["Si", 0.1667, 0.8333, 0.3643], ["Si", 0.0, 0.0, 0.3643], ["Si", 0.1667, 0.3333, 0.3643], ["Si", 0.3333, 0.6667, 0.3643], ["Si", 0.3333, 0.1667, 0.3643], ["Si", 0.5, 0.5, 0.3643], ["Si", 0.6667, 0.8333, 0.3643], ["Si", 0.5, 1.0, 0.3643], ["Si", 0.6667, 0.3333, 0.3643], ["Si", 0.8333, 0.6667, 0.3643], ["Si", 0.8333, 0.1667, 0.3643], ["C", 0.1667, 0.6667, 0.351], ["C", 0.3333, 0.0, 0.351], ["C", 0.1667, 0.1667, 0.351], ["C", 0.3333, 0.5, 0.351], ["C", 0.5, 0.8333, 0.351], ["C", 0.5, 0.3333, 0.351], ["C", 0.6667, 0.6667, 0.351], ["C", 0.8333, 0.0, 0.351], ["C", 0.6667, 0.1667, 0.351], ["C", 0.8333, 0.5, 0.351], ["C", 0.0, 0.8333, 0.351], ["C", 0.0, 0.3333, 0.351], ["H", 0.1667, 0.6667, 0.3285], ["H", 0.3333, 0.0, 0.3285], ["H", 0.1667, 0.1667, 0.3285], ["H", 0.3333, 0.5, 0.3285], ["H", 0.5, 0.8333, 0.3285], ["H", 0.5, 0.3333, 0.3285], ["H", 0.6667, 0.6667, 0.3285], ["H", 0.8333, 0.0, 0.3285], ["H", 0.6667, 0.1667, 0.3285], ["H", 0.8333, 0.5, 0.3285], ["H", 0.0, 0.8333, 0.3285], ["H", 0.0, 0.3333, 0.3285], ["Si", 0.9995, 0.5032, 0.0016], ["Si", 0.1683, 0.8389, 0.0016], ["Si", 0.001, 0.0047, 0.0005], ["Si", 0.1682, 0.3354, 0.0005], ["Si", 0.3311, 0.6661, 0.0003], ["Si", 0.3362, 0.1671, 1.0], ["Si", 0.4963, 0.4933, 0.9986], ["Si", 0.6632, 0.8377, 0.9996], ["Si", 0.4974, 0.9984, 0.0001], ["Si", 0.666, 0.3353, 0.9986], ["Si", 0.8431, 0.674, 0.999], ["Si", 0.8359, 0.1714, 0.9994], ["C", 0.1668, 0.6697, 0.0135], ["C", 0.3352, 0.0024, 0.014], ["C", 0.1696, 0.1694, 0.0128], ["C", 0.3347, 0.5012, 0.0129], ["C", 0.4975, 0.833, 0.0138], ["C", 0.5005, 0.3331, 0.0134], ["C", 0.6675, 0.6677, 0.0102], ["C", 0.8326, 0.0029, 0.0126], ["C", 0.6669, 0.1676, 0.0117], ["C", 0.8324, 0.5023, 0.0127], ["C", 0.0021, 0.8384, 0.0141], ["C", 0.0009, 0.3355, 0.0138], ["Si", 0.1668, 0.6673, 0.0531], ["Si", 0.3338, 0.0007, 0.0532], ["Si", 0.1676, 0.1672, 0.0527], ["Si", 0.3338, 0.5001, 0.0527], ["Si", 0.4994, 0.8331, 0.053], ["Si", 0.5, 0.3332, 0.0527], ["Si", 0.6667, 0.6665, 0.0518], ["Si", 0.8329, 0.0006, 0.0526], ["Si", 0.6667, 0.1668, 0.0522], ["Si", 0.8325, 0.5003, 0.0526], ["Si", 0.0001, 0.834, 0.0532], ["Si", 0.9999, 0.3333, 0.0531], ["C", 0.1667, 0.5, 0.066], ["C", 0.3333, 0.8333, 0.066], ["C", 0.1667, 1.0, 0.066], ["C", 0.3333, 0.3333, 0.066], ["C", 0.5, 0.6667, 0.066], ["C", 0.5, 0.1667, 0.066], ["C", 0.6667, 0.5, 0.066], ["C", 0.8333, 0.8333, 0.066], ["C", 0.6667, 1.0, 0.066], ["C", 0.8333, 0.3333, 0.066], ["C", 0.0, 0.6667, 0.066], ["C", 0.0, 0.1667, 0.066], ["Si", 0.1667, 0.5, 0.1058], ["Si", 0.3333, 0.8333, 0.1058], ["Si", 0.1667, 1.0, 0.1058], ["Si", 0.3333, 0.3333, 0.1058], ["Si", 0.5, 0.6667, 0.1058], ["Si", 0.5, 0.1667, 0.1058], ["Si", 0.6667, 0.5, 0.1058], ["Si", 0.8333, 0.8333, 0.1058], ["Si", 0.6667, 1.0, 0.1058], ["Si", 0.8333, 0.3333, 0.1058], ["Si", 0.0, 0.6667, 0.1058], ["Si", 0.0, 0.1667, 0.1058], ["C", 0.1667, 0.6667, 0.1191], ["C", 0.3333, 0.0, 0.1191], ["C", 0.1667, 0.1667, 0.1191], ["C", 0.3333, 0.5, 0.1191], ["C", 0.5, 0.8333, 0.1191], ["C", 0.5, 0.3333, 0.1191], ["C", 0.6667, 0.6667, 0.1191], ["C", 0.8333, 0.0, 0.1191], ["C", 0.6667, 0.1667, 0.1191], ["C", 0.8333, 0.5, 0.1191], ["C", 0.0, 0.8333, 0.1191], ["C", 0.0, 0.3333, 0.1191], ["Si", 0.1667, 0.6667, 0.1588], ["Si", 0.3333, 0.0, 0.1588], ["Si", 0.1667, 0.1667, 0.1588], ["Si", 0.3333, 0.5, 0.1588], ["Si", 0.5, 0.8333, 0.1588], ["Si", 0.5, 0.3333, 0.1588], ["Si", 0.6667, 0.6667, 0.1588], ["Si", 0.8333, 0.0, 0.1588], ["Si", 0.6667, 0.1667, 0.1588], ["Si", 0.8333, 0.5, 0.1588], ["Si", 0.0, 0.8333, 0.1588], ["Si", 0.0, 0.3333, 0.1588], ["C", 1.0, 0.5, 0.1719], ["C", 0.1667, 0.8333, 0.1719], ["C", 0.0, 0.0, 0.1719], ["C", 0.1667, 0.3333, 0.1719], ["C", 0.3333, 0.6667, 0.1719], ["C", 0.3333, 0.1667, 0.1719], ["C", 0.5, 0.5, 0.1719], ["C", 0.6667, 0.8333, 0.1719], ["C", 0.5, 1.0, 0.1719], ["C", 0.6667, 0.3333, 0.1719], ["C", 0.8333, 0.6667, 0.1719], ["C", 0.8333, 0.1667, 0.1719], ["Si", 1.0, 0.5, 0.2117], ["Si", 0.1667, 0.8333, 0.2117], ["Si", 0.0, 0.0, 0.2117], ["Si", 0.1667, 0.3333, 0.2117], ["Si", 0.3333, 0.6667, 0.2117], ["Si", 0.3333, 0.1667, 0.2117], ["Si", 0.5, 0.5, 0.2117], ["Si", 0.6667, 0.8333, 0.2117], ["Si", 0.5, 1.0, 0.2117], ["Si", 0.6667, 0.3333, 0.2117], ["Si", 0.8333, 0.6667, 0.2117], ["Si", 0.8333, 0.1667, 0.2117], ["C", 0.1667, 0.6667, 0.2249], ["C", 0.3333, 0.0, 0.2249], ["C", 0.1667, 0.1667, 0.2249], ["C", 0.3333, 0.5, 0.2249], ["C", 0.5, 0.8333, 0.2249], ["C", 0.5, 0.3333, 0.2249], ["C", 0.6667, 0.6667, 0.2249], ["C", 0.8333, 0.0, 0.2249], ["C", 0.6667, 0.1667, 0.2249], ["C", 0.8333, 0.5, 0.2249], ["C", 0.0, 0.8333, 0.2249], ["C", 0.0, 0.3333, 0.2249], ["H", 0.1667, 0.6667, 0.2474], ["H", 0.3333, 0.0, 0.2474], ["H", 0.1667, 0.1667, 0.2474], ["H", 0.3333, 0.5, 0.2474], ["H", 0.5, 0.8333, 0.2474], ["H", 0.5, 0.3333, 0.2474], ["H", 0.6667, 0.6667, 0.2474], ["H", 0.8333, 0.0, 0.2474], ["H", 0.6667, 0.1667, 0.2474], ["H", 0.8333, 0.5, 0.2474], ["H", 0.0, 0.8333, 0.2474], ["H", 0.0, 0.3333, 0.2474], ["O", 0.829, 0.2162, 0.7788], ["Ca", 0.2052, 0.0393, 0.7851], ["Al", 0.799, 0.0985, 0.8603], ["Al", 0.7204, 0.7746, 0.6835], ["O", 0.0, 0.007, 0.9663], ["O", 0.9054, 0.313, 0.6764], ["O", 0.8189, 0.2745, 0.8576], ["O", 0.0679, 0.6984, 0.8796], ["Ca", 0.4323, 0.5587, 0.7248], ["Al", 0.0344, 0.0308, 0.8316], ["O", 0.8964, 0.8954, 0.6695], ["O", 0.534, 0.3507, 0.857], ["O", 0.9713, 0.1111, 0.856], ["O", 0.6162, 0.6325, 0.6595], ["Ca", 0.628, 0.451, 0.6904], ["Ca", 0.0089, 0.4667, 0.8785], ["O", 0.0025, 0.4991, 0.9673], ["O", 0.9828, 0.6299, 0.7394], ["Ca", 0.754, 0.6266, 0.8251], ["O", 0.1786, 0.8076, 0.7841], ["Al", 0.3293, 0.9949, 0.9427], ["O", 0.1216, 0.5128, 0.7767], ["Al", 0.4233, 0.2103, 0.8343], ["O", 0.7025, 0.0258, 0.8915], ["O", 0.4753, 0.9761, 0.9656], ["O", 0.8244, 0.1703, 0.6131], ["Ca", 0.343, 0.8845, 0.7477], ["O", 0.6489, 0.8988, 0.6841], ["O", 0.4696, 0.0797, 0.8451], ["O", 0.981, 0.4953, 0.6114], ["O", 0.6099, 0.3645, 0.7383], ["O", 0.4708, 0.2641, 0.7987], ["O", 0.5023, 0.1884, 0.6566], ["Ca", 0.3359, 0.3247, 0.6411], ["O", 0.8385, 0.5425, 0.6718], ["Ca", 0.0052, 0.5331, 0.698], ["O", 0.1879, 0.3355, 0.61], ["Ca", 0.6214, 0.2092, 0.7704], ["Al", 0.0522, 0.0203, 0.6493], ["O", 0.1515, 0.9285, 0.9206], ["Al", 0.4684, 0.8163, 0.9459], ["O", 0.0111, 0.0711, 0.7966], ["Ca", 0.9859, 0.7129, 0.6432], ["O", 0.6602, 0.8097, 0.6099], ["Ca", 0.2897, 0.9196, 0.8841], ["O", 0.4393, 0.0003, 0.7044], ["Al", 0.4699, 0.8596, 0.6927], ["O", 0.5142, 0.9712, 0.7874], ["Al", 0.0476, 0.6276, 0.7726], ["O", 0.3378, 0.6681, 0.6109], ["O", 0.679, 0.9797, 0.8335], ["O", 0.3285, 0.6671, 0.9655], ["Al", 0.5386, 0.4784, 0.8811], ["O", 0.3717, 0.7961, 0.841], ["O", 0.6449, 0.8487, 0.9653], ["Al", 0.0129, 0.3542, 0.9526], ["Al", 0.0082, 0.8751, 0.946], ["Al", 0.4908, 0.1629, 0.6205], ["O", 0.5781, 0.4324, 0.9145], ["Al", 0.504, 0.9576, 0.8251], ["O", 0.3386, 0.1665, 0.609], ["Ca", 0.7663, 0.5995, 0.7513], ["O", 0.146, 0.6272, 0.6588], ["O", 0.808, 0.656, 0.6106], ["O", 0.5127, 0.7192, 0.9212], ["O", 0.3513, 0.8489, 0.9225], ["O", 0.657, 0.3365, 0.9646], ["Al", 0.4207, 0.2838, 0.7364], ["Ca", 0.6717, 0.6533, 0.9395], ["Ca", 0.7939, 0.3632, 0.6426], ["O", 0.0763, 0.4257, 0.9194], ["O", 0.3442, 0.433, 0.8155], ["Ca", 0.9206, 0.3742, 0.8136], ["O", 0.3843, 0.3329, 0.7027], ["Ca", 0.0692, 0.3826, 0.6411], ["O", 0.6794, 0.651, 0.8695], ["O", 0.6414, 0.3173, 0.6078], ["O", 0.5016, 0.0131, 0.6087], ["Ca", 0.3249, 0.4862, 0.9303], ["O", 0.3823, 0.7299, 0.7182], ["O", 0.014, 0.141, 0.7295], ["O", 0.5025, 0.4958, 0.6092], ["O", 0.4512, 0.1422, 0.9193], ["O", 0.16, 0.3415, 0.9661], ["O", 0.0122, 0.9892, 0.6135], ["Ca", 0.6523, 0.9736, 0.6362], ["Ca", 0.1256, 0.6722, 0.9341], ["Ca", 0.3012, 0.6087, 0.8089], ["O", 0.867, 0.8465, 0.9219], ["Ca", 0.2107, 0.3405, 0.8526], ["O", 0.2299, 0.1203, 0.8361], ["Al", 0.6489, 0.6497, 0.6238], ["O", 0.6188, 0.5887, 0.7872], ["O", 0.184, 0.8192, 0.6121], ["Ca", 0.6164, 0.2163, 0.8846], ["Ca", 0.5374, 0.7682, 0.8763], ["O", 0.3513, 0.16, 0.9651], ["O", 0.3579, 0.3784, 0.7583], ["Ca", 0.9251, 0.8004, 0.8821], ["O", 0.9705, 0.8448, 0.8353], ["Al", 0.5082, 0.3004, 0.943], ["Al", 0.4551, 0.4231, 0.7906], ["Ca", 0.0708, 0.2767, 0.7663], ["Ca", 0.8886, 0.1186, 0.6927], ["O", 0.6762, 0.6706, 0.7146], ["Al", 0.3717, 0.0207, 0.672], ["O", 0.1061, 0.1909, 0.6634], ["O", 0.4822, 0.4653, 0.9642], ["Ca", 0.7644, 0.9971, 0.7887], ["O", 0.4055, 0.878, 0.6576], ["O", 0.1704, 0.8554, 0.967], ["O", 0.3145, 0.0982, 0.7439], ["O", 0.9082, 0.5723, 0.7998], ["O", 0.1204, 0.4931, 0.839], ["O", 0.1938, 0.9872, 0.6653], ["Al", 0.2692, 0.7439, 0.6341], ["O", 0.8768, 0.6992, 0.9648], ["Ca", 0.8062, 0.0082, 0.9325], ["Ca", 0.113, 0.7299, 0.8314], ["Ca", 0.1675, 0.109, 0.7062], ["O", 0.8579, 0.192, 0.9643], ["O", 0.3753, 0.4794, 0.8834]]}, "definitions": "The barrier for holes is the channel's valence edge less the insulator's, and that for electrons is the insulator's conduction edge less the channel's. By our own rule, the glass's valence edge passes over one filled level for every 20 anions, which in oxides usually puts it 0.2 to 0.7 eV under the highest, and with nitrogen can put it further. Its conduction edge passes over up to as many empty levels that are spread over fewer than ten atoms.", "run_times": ["r²SCAN and HSE06 on the channel's crystal (8 atoms): 8 s on 16 vCPUs (Intel Xeon).", "melt, quench and vibrations of the glass with PET-MAD, 6 runs (121 atoms): 2,445 to 3,901 s each on 4 vCPUs (AMD EPYC).", "r²SCAN relaxation of the glass in the DFT code, 6 runs (121 atoms): 90 to 848 s each on 16 vCPUs (AMD EPYC).", "levels of the glass in the DFT code, once with HSE06 and twice with dielectric-dependent PBE0, 6 runs (121 atoms): 281 to 535 s each on 16 vCPUs (AMD EPYC, Intel Xeon).", "melt and quench of the insulator on the channel with PET-MAD, 10 runs (290 atoms): 707 to 3,096 s each on 16 vCPUs (AMD EPYC, Intel Xeon).", "r²SCAN relaxation of the stack in the DFT code, 10 runs (386 atoms): 170 to 411 s each on 16 vCPUs (AMD EPYC, Intel Xeon)."]}